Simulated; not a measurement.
{"formula": "MnIr", "space_group": "P4/mmm", "property": "dilute substitutional solute", "of": {"solute": "Mo"}, "method": {"name": "r²SCAN supercell, relaxed in a fixed cell and corrected for its strain", "program": "dft", "known_error": "In pure non-magnetic metals, plain r²SCAN missed 22 measured heats of solution by 0.13 eV on average and up to 0.5, 32 changes of volume by 0.6 Å³ and up to 3.8, with transition metals' the worst, and 18 bindings with a vacancy by 0.07 eV and up to 0.2, and all three heats at saturation were 0.3 to 0.7 eV too high; no compound was checked; no magnet was checked in this functional."}, "notes": ["Those differ slightly, which adds to the error of any difference between the runs, and can by itself fail a check.", "One atom of Mo took the place of one of Mn or Ir in an antiferromagnetic supercell of 64 atoms that repeats every 10.6 Å, and the atoms were relaxed in the fixed cell. Each of two unlike sites was calculated.", "No site between the atoms was calculated. Each relaxation kept its starting symmetry, so a lower form with less would have been missed. Zero-point motion and the entropy of vibrations are left out.", "The values leave out spin–orbit coupling.", "The remaining notes are on the crystal's structure and ground state.", "r²SCAN can give a metal moments that are too large, or that the real one lacks, and can choose the wrong order.", "r²SCAN's large moments on Mn made several metals' volumes over 5% too large in our tests."], "structure": {"cell": {"a": 2.739, "c": 3.613}, "sites": [["Mn", "1a", 0, 0, 0], ["Ir", "1d", 0.5, 0.5, 0.5]], "relaxed_in": "r²SCAN", "starting_structure": "a measured one from the Crystallography Open Database"}, "values": {"replaces": "Mn", "heat_of_solution_from_its_element_eV": -0.19, "chemical_potential_of_the_replaced_atom_for_that_heat_from_its_element_eV": -0.91, "heat_of_solution_at_saturation_eV": 0.45, "change_of_volume_Å3_per_solute_atom": 4.0, "solute_moment_μB": 0.5}, "ground_state": {"method": "r²SCAN", "program": "dft", "energy_above_hull_meV_per_atom": 0, "magnetic_order": "antiferromagnetic"}, "notes_on_the_results": {"notes": ["Its heat of solution on Mn is −0.19 eV, counted from bcc Mo (space group Im-3m), so dissolving it gives off heat. That is for the growth of the host that favours the solute most, with a chemical potential, counted from the element at 0 K, of −0.91 eV for Mn, in equilibrium with solid MnIr₇ from Alexandria. It would be 0.71 eV on Ir, in the growth that favours each. At saturation the heat on Mn is 0.45 eV, with chemical potentials, counted from the elements at 0 K, of −0.28 eV for Mo and −0.54 eV for Mn, in equilibrium with solid MoIr from the Materials Project. The higher that is, the less dissolves.", "Relaxing moves the nearest atoms: 8 Ir by 0.01 Å outwards on average; 4 Mn by 0.01 Å outwards on average. By the cell's stress and the host's bulk modulus, each atom of Mo would swell the crystal by 4.0 Å³, or 30% of a mean atom's volume. The Mo has a moment of 0.54 μB. A real solute's may fluctuate or be screened, which this calculation can't show, and its size and heat depend on it."]}, "run_times": {"this_property": ["Choice of a supercell: 3 s on 16 vCPUs (Intel Xeon).", "r²SCAN single point, 3 runs (4 atoms, 3,072 k-points, spin-polarised): 15 to 18 s each on 4 vCPUs (AMD EPYC), summing to 50 s.", "r²SCAN single point, 5 runs (64 atoms, spin-polarised): from 43 s (16 k-points) to 4.9 min (192 k-points) on 16 vCPUs, summing to 11 min.", "r²SCAN relaxation in a fixed cell, 4 runs (64 atoms, 16 k-points, spin-polarised): from 35 s (3 steps) to 77 s (4 steps) on 16 vCPUs (AMD EPYC), summing to 4.0 min.", "r²SCAN single point (64 atoms, 16 k-points, spin-polarised): 2.0 min on 16 vCPUs (AMD EPYC).", "Together these used 4.6 vCPU-hours.", "Its runs, timed or not, include those on the perfect crystal, but not any shared ones behind its elements' energies and its competing phases."]}}